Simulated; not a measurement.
{"formula": "Sr6Zn5", "space_group": "Immm", "property": "orbital make-up of the electronic states", "method": {"name": "r²SCAN, with Löwdin's projections of the states", "program": "our DFT code", "known_error": "In our tests on 61 crystals, our DFT code and VASP agreed within 0.05 eV on a centre and 1 point on a share nine times in ten, but another choice of orbitals often changes a share by 10 to 60% of itself, and typically moves a centre by 0.1 eV, or by 0.3 for an early metal's d and 0.7 for a metal's p."}, "notes": ["Our DFT code projects the states on free atoms' orbitals, made orthogonal by Löwdin's method, and our own script averages over energy, so counts and shares are approximate."], "caution": "Some of these results are doubtful; see the notes after them.", "structure": {"cell": {"a": 5.511, "b": 7.752, "c": 16.498}, "sites": [["Sr", "4g", 0, 0.2461, 0], ["Sr", "8l", 0, 0.2516, 0.3326], ["Zn", "2b", 0, 0.5, 0.5], ["Zn", "4i", 0, 0, 0.1675], ["Zn", "4j", 0.5, 0, 0.3296]], "relaxed_in": "r²SCAN", "starting_structure": "a calculated one from the Alexandria database"}, "values": {"filled_shells": null, "shares_at_the_fermi_level_percent": null}, "ground_state": {"method": "r²SCAN", "program": "our DFT code", "energy_above_hull_meV_per_atom": 52, "magnetic_order": "antiferromagnetic"}, "notes_on_the_results": {"notes": ["A run for this analysis departs from the ground state's: a moment differs by 0.18 μB. So one of the two isn't converged, or they are in different states. For that reason its figures, which follow, don't count as the crystal's values. Filled states per atom, of the shells that this analysis covers, with their centre, and in brackets their mean energies around the 10% and the 90% mark: Zn 3d, 10.0 electrons at −7.19 eV (−7.27 to −7.09). Energies are from the Fermi level, and states are counted down to −17 eV. A shell may have gaps between its marks, and a little weight in a distant band can pull either one far out.", "A run for this analysis departs from the ground state's: a moment differs by 0.18 μB. So one of the two isn't converged, or they are in different states. For that reason its figures, which follow, don't count as the crystal's values. States at the Fermi level, per eV and per atom of each element: Sr 4d 0.742 and Zn 3d 0.005. So the states there are 62% Sr 4d and 37% in other orbitals. The d shell of Sr is wide enough to take in part of its neighbours' states, so its share can be too high. All the states, of both spins, per eV and atom: 0.650 at the Fermi level. Below it they average 0.766 over 0.3 eV and 0.638 over 1.5 eV, and above it 0.723 and 0.647. Within 1.5 eV of the Fermi level, and averaged over about 0.1 eV, that density is highest (1.02) at −0.50 eV, and stays above half of that from −0.93 to +0.83 eV. It is lowest (0.30) at −1.20 eV.", "The remaining notes are on the crystal's structure and ground state.", "Only some starts reach its moments, and DFT often gives such a metal moments that the real one lacks, so this one's may not be real."]}, "run_times": {"this_property": ["Our DFT code, r²SCAN single point with density of states, 8 runs (22 atoms, 432-point k-mesh for the density of states, spin-polarised): from 5.1 min (105 k-points) to 15 min (280 k-points) on 16 vCPUs (AMD EPYC), summing to 75 min.", "Of these, the runs added for the analysis of the shells (methods run: r²SCAN) used 9.9 vCPU-hours.", "Of these, the runs added for the analysis of the Fermi level (methods run: r²SCAN) used 10 vCPU-hours.", "A calculation may also rest on runs that weren't added for it."]}}